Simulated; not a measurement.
{"formula": "W2RuIr", "space_group": "Pmma", "property": "optical response and colour of a metal", "method": {"name": "r²SCAN", "program": "dft", "known_error": "In our tests on 21 metals, its reflectance near 633 nm missed the measured one by 4 percentage points in the median, but by 19 to 28 in copper, TiN and AuAl₂, and in an earlier test by 38 in VN."}, "notes": ["The spectrum is that of independent particles, without local fields or spin–orbit coupling. The free electrons' damping isn't calculated, but taken as 0.1 eV. The transitions between bands are smeared by 0.1 eV, and their lifetimes, which would smooth peaks and dips, are left out.", "A reflectance is a flat surface's at normal incidence, and the colour is that of its mirror reflection in daylight. They and ε are means over polarisations. The film is free-standing and has that mean ε, and the sunlight is AM1.5G. The sphere is far smaller than the wavelength, and a value for a range is a mean over photon energy. The dip is the lowest clear local minimum from 390 to 750 nm, and its place is only rough.", "The lowest plasmon is taken as the first energy at which ε₁ rises through zero with an ε₂ under 2, or under 5 if that zero is sharp. The strongest peak of energy loss can lie far higher. Over 8 eV ε₁ often grazes zero, so the plasmon can be many eV wide, and another zero could have counted. Its energy hasn't been tested against measurement."], "values": {"unscreened_plasma_energy_of_free_electrons_eV": 7.39, "least_unscreened_plasma_energy_over_polarisations_eV": 6.79, "polarisation_of_plasmon_and_onset": "along a", "lowest_plasmon_eV": 10.05, "interband_onset_eV": null, "reflectance_percent": {"450 nm": 61, "550 nm": 57, "633 nm": 58, "650 nm": 59}, "permittivity_at_633_nm": {"ε1": 2.2, "ε2": 28}, "dip_in_reflectance": {"wavelength_nm": 570, "reflectance_percent": 57}, "interband_ε2": {"0.5 eV": 42, "0.75 eV": 19, "1 eV": 13, "1.25 eV": 21, "1.5 eV": 33, "2 eV": 27, "3 eV": 24, "5 eV": 16}, "colour_CIELAB": {"L*": 81, "a*": 0, "b*": -3, "C*": 3}, "sunlight_absorbed_by_an_opaque_piece_percent": 35, "daylight_through_a_10_nm_film_percent": 14, "width_of_hyperbolic_range_eV": 0.0, "absorption_of_a_small_sphere_in_water_um2_per_um3": {"400 to 700 nm": 8.9, "700 to 1350 nm": 4.5}, "mean_interband_ε2_from_800_to_2500_nm": 22}, "structure": {"cell": {"a": 3.922, "b": 3.852, "c": 7.843}, "sites": [["W", "2e", 0.25, 0, 0.1239], ["W", "2e", 0.25, 0, 0.6265], ["Ru", "2f", 0.25, 0.5, 0.8733], ["Ir", "2f", 0.25, 0.5, 0.3759]], "relaxed_in": "r²SCAN", "starting_structure": "a calculated one from the Alexandria database"}, "ground_state": {"method": "r²SCAN", "program": "dft", "energy_above_hull_meV_per_atom": 90, "magnetic_order": "none"}, "notes_on_the_results": {"notes": ["The free electrons' plasma energy is 7.39 eV (8.0 along a, 6.8 along b and 7.3 along c). The plasmon is given for light polarised along a, where the crystal conducts best. That polarisation's ε₁ first rises through zero at 1.31 eV, but with an ε₂ of 28 that is too damped to count as a plasmon. The lowest zero that is sharp, or has little loss, is the plasmon at 10.05 eV.", "Up to 8 eV, the mean ε₂ of the transitions between bands has a local peak of 33 at 2.5 eV. For light polarised along a, the ε₂ of the transitions between bands is already over 1 at 0.3 eV, the lowest energy that is looked at, so no onset is given. A clear window, in which it stays under 1 just above the plasmon, is looked for only where the plasmon lies under 5 eV.", "At 633 nm, by axis, ε is −0.60 + 30i along a, 10 + 24i along b and −3.3 + 29i along c. Depending on the polarisation, it reflects 61% along a, 52% along b and 62% along c, a contrast of 9 points by the unrounded values.", "Between 0.5 and 5 eV, a small sphere of it in water absorbs with its most prominent peak at 1.19 eV, where its cross-section for each volume is 6.3 μm² per μm³ and ε is −3.6 + 15i for the polarisation that absorbs most. By 5 eV that cross-section has risen further, to 34. The sphere's plasmon needs ε₁ near −3.5 and a small ε₂.", "From 3.21 eV to 3.77 eV, ε₁ is negative for one polarisation and positive for another, and that is the widest of several such stretches. But to count as hyperbolic it has to be larger in size than ε₂ in both, and no such range is 0.05 eV wide. Within that stretch it comes nearest at 3.52 eV, where ε is −2.3 + 24i along a, 2.0 + 22i along b and −1.8 + 25i along c."]}, "run_times": {"this_property": ["r²SCAN single point with independent-particle optics (8 atoms, 540 k-points, 270-point k-mesh for the optics, 141 bands, k·p interpolation between the k-points): 77 s on 4 vCPUs (AMD EPYC)."]}}